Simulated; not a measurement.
{"formula": "C8H20N6O4S2", "space_group": "P-1", "property": "refractive index and optical absorption", "method": {"name": "r²SCAN+rVV10 by independent particles, moved to HSE06's gap, without excitons, local fields, phonons or spin–orbit coupling", "program": "dft", "known_error": "In our tests on three crystals of molecules or rare-gas atoms the refractive index was 6 to 9% too high, partly because their relaxed cells are denser than the measured ones."}, "notes": ["Local fields, which are strong in a molecule or a molecular ion, would lower the index most along its bonds, and can halve the birefringence, though they hardly changed a carbonate's.", "The onsets rest on HSE06's gap, which is too narrow in such crystals, and leave out excitons, which lower a real edge and so take back much of that error, or reverse it. In our two tests, that gap lay 0.3 and 0.4 eV above the measured edge of absorption.", "Coordinates of k are in the reciprocal axes of the conventional cell.", "The remaining notes are on the crystal's structure and ground state.", "In a crystal of molecules, the gap in r²SCAN+rVV10 was typically 35 to 45% narrower than by G₀W₀ in our tests."], "values": {"refractive_index_at_long_wavelengths": 1.71, "electronic_permittivity": 2.94, "refractive_index_at_589_nm": 1.74, "refractive_index_at_589_nm_by_polarisation": {"at 49° from a": 1.62, "at 41° from a": 1.68, "at 32° from b": 1.91}, "birefringence_at_long_wavelengths": 0.261, "birefringence_at_589_nm": 0.29, "abbe_number": 35, "onset_of_direct_absorption_at_1_per_μm_eV": 4.35, "onset_above_band_gap_eV": 0.11, "onset_of_direct_absorption_at_10_per_μm_eV": 6.21, "direct_absorption_at_589_nm_per_μm": 0, "efficiency_of_an_ideal_solar_cell_0.5_μm_thick_by_direct_absorption_percent": 0.0}, "structure": {"cell": {"a": 6.21, "b": 6.51, "c": 9.199, "alpha": 80.92, "beta": 80.06, "gamma": 75.84}, "sites": [["C", "2i", 0.105, 0.4054, 0.4903], ["C", "2i", 0.2337, 0.0227, 0.1167], ["C", "2i", 0.3195, 0.8996, 0.7161], ["C", "2i", 0.379, 0.6918, 0.8149], ["H", "2i", 0.0546, 0.6381, 0.8596], ["H", "2i", 0.1583, 0.9983, 0.7571], ["H", "2i", 0.177, 0.7887, 0.5623], ["H", "2i", 0.22, 0.5033, 0.7227], ["H", "2i", 0.2491, 0.4194, 0.9014], ["H", "2i", 0.2633, 1.0084, 0.4956], ["H", "2i", 0.3823, 0.7258, 0.9266], ["H", "2i", 0.4477, 0.9892, 0.7128], ["H", "2i", 0.4556, 0.7701, 0.5143], ["H", "2i", 0.4557, 0.3994, 0.2254], ["O", "2i", 0.0926, 0.2614, 0.418], ["O", "2i", 0.2733, 0.41, 0.5475], ["N", "2i", 0.2113, 0.1921, 0.0458], ["N", "2i", 0.2158, 0.5548, 0.8248], ["N", "2i", 0.3074, 0.864, 0.5618], ["S", "2i", 0.2586, 0.7918, 0.2177]], "relaxed_in": "r²SCAN+rVV10", "starting_structure": "a measured one from the Crystallography Open Database"}, "ground_state": {"method": "r²SCAN+rVV10", "program": "dft", "energy_above_hull_meV_per_atom": 114, "magnetic_order": "none"}, "notes_on_the_results": {"notes": ["Every transition is moved up by 0.94 eV, which makes the least direct gap 4.31 eV, as in HSE06. The band gap in HSE06 is 4.24 eV, and without phonons nothing is absorbed between the two.", "The transition across r²SCAN+rVV10's least direct gap, at the zone-boundary point k = (0.5, 0.5, 0.5), is weak: its Kane energy 2|p|²/m is 0.02 eV, as a mean over polarisations. The first transition at that point whose mean Kane energy is 1 eV or more lies 1.99 eV higher.", "The polarisations' onsets lie close together: their spread, from where one reaches 1 per μm to where all do, is 0.08 eV.", "Up to 11 eV, the mean ε₂, smoothed by 0.1 eV, has peaks of 0.30 at 4.5 eV, 8.1 at 6.6 eV, 2.0 at 9.2 eV and 2.6 at 9.9 eV.", "The remaining notes are on the crystal's structure and ground state.", "Its volume ends 6% smaller than in the measured structure from which it began. The calculation leaves out thermal and zero-point expansion."]}, "run_times": {"this_property": ["HSE06 single point with band energies (40 atoms, 18 k-points, bands at 6 k-points): 14 s on 16 vCPUs (AMD EPYC).", "r²SCAN+rVV10 single point with independent-particle optics (40 atoms, 60 k-points, 150 bands, k·p interpolation between the k-points): 30 s on 16 vCPUs (AMD EPYC).", "r²SCAN+rVV10 single point with independent-particle optics (40 atoms, 60 k-points, 1 k-point for the optics, 55 empty bands): 18 s on 16 vCPUs (AMD EPYC).", "Together these used 17 vCPU-minutes."]}}